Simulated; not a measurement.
{"formula": "C14H9Cl3N2OS", "space_group": "P-1", "property": "band gap", "method": {"name": "HSE06, without phonons or spin–orbit coupling, but for the values that name the coupling", "program": "dft", "known_error": "In our tests on crystals of molecules or rare-gas atoms, HSE06's gap was 2 to 4.6 eV narrower than our G₀W₀'s and 3.8 narrower than one measured band gap, though 0.3 above one edge of absorption."}, "notes": ["Coordinates of k are in the reciprocal axes of the conventional cell."], "values": {"band_gap_eV": 4.06, "gap_type": "indirect, but nearly direct", "valence_top_at": "zone-boundary point k = (0.5, 0.5, 0)", "conduction_bottom_at": "zone-boundary point k = (0, 0.5, 0)", "least_direct_gap_eV": 4.07, "least_direct_gap_at": "zone-boundary point k = (0, 0.5, 0.5)", "band_gap_with_spin_orbit_eV": 4.06}, "structure": {"cell": {"a": 7.116, "b": 8.525, "c": 12.665, "alpha": 78.66, "beta": 76.67, "gamma": 82.54}, "sites": [["C", "2i", 0.0054, 0.28, 0.3294], ["C", "2i", 0.0477, 0.6898, 0.772], ["C", "2i", 0.1071, 0.8124, 0.5818], ["C", "2i", 0.2126, 0.7482, 0.7862], ["C", "2i", 0.2189, 0.278, 0.7548], ["C", "2i", 0.2717, 0.8733, 0.5933], ["C", "2i", 0.2706, 0.8318, 0.0568], ["C", "2i", 0.2802, 0.7107, 0.8931], ["C", "2i", 0.3109, 0.2611, 0.8422], ["C", "2i", 0.3235, 0.8397, 0.695], ["C", "2i", 0.325, 0.3191, 0.6485], ["C", "2i", 0.3894, 0.6717, 0.2847], ["C", "2i", 0.4802, 0.6553, 0.3727], ["C", "2i", 0.4939, 0.7141, 0.1777], ["H", "2i", 0.0664, 0.8376, 0.5024], ["H", "2i", 0.0678, 0.2566, 0.7692], ["H", "2i", 0.1354, 0.3263, 0.3368], ["H", "2i", 0.1054, 0.9065, 0.9396], ["H", "2i", 0.2319, 0.2284, 0.9263], ["H", "2i", 0.2378, 0.6505, 0.2994], ["H", "2i", 0.3588, 0.9454, 0.5238], ["H", "2i", 0.4007, 0.6227, 0.4564], ["H", "2i", 0.4594, 0.6375, 0.0362], ["O", "2i", 0.3929, 0.5934, 0.913], ["N", "2i", 0.2118, 0.8206, 0.9614], ["N", "2i", 0.4084, 0.7216, 0.0857], ["S", "2i", 0.1698, 0.9819, 0.125], ["Cl", "2i", 0.0984, 0.4184, 0.1163], ["Cl", "2i", 0.209, 0.3381, 0.539], ["Cl", "2i", 0.4709, 0.0874, 0.2886]], "relaxed_in": "r²SCAN+rVV10", "starting_structure": "a measured one from the Crystallography Open Database"}, "ground_state": {"method": "r²SCAN+rVV10", "program": "dft", "energy_above_hull_meV_per_atom": 292, "band_gap_eV": 3.2, "magnetic_order": "none"}, "notes_on_the_results": {"notes": ["Spin–orbit coupling doesn't change the gap in r²SCAN on this structure, and so is taken not to change HSE06's.", "The remaining notes are on the crystal's structure and ground state.", "Its volume ends 5% smaller than in the measured structure from which it began. The calculation leaves out thermal and zero-point expansion."]}, "run_times": {"this_property": ["HSE06 single point with band energies (60 atoms, 12 k-points, bands at 6 k-points): 50 s on 32 vCPUs (Intel Xeon).", "r²SCAN single point, 2 runs (60 atoms): 12 s (18 k-points) and 33 s (72 k-points) on 16 vCPUs (Intel Xeon).", "r²SCAN single point with band energies, 2 runs (60 atoms, 18 k-points): 70 s (bands at 29 k-points) and 86 s (bands at 86 k-points) on 16 vCPUs (Intel Xeon).", "r²SCAN+SOC single point with band energies (60 atoms, 18 k-points, with a search for the band edges over many further k-points): 34 s on 16 vCPUs (Intel Xeon).", "Together these used 89 vCPU-minutes.", "Of these, the runs added for a study of the band edges with spin–orbit coupling (methods run: r²SCAN, r²SCAN+SOC) used 63 vCPU-minutes.", "A calculation may also rest on runs that weren't added for it."]}}